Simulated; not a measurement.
{"formula": "Sr6Y2Al4O15", "space_group": "C2", "property": "Seebeck coefficient against doping and temperature", "of": {"carriers": "holes"}, "method": {"name": "Boltzmann equation at a constant relaxation time, on r²SCAN's bands with spin–orbit coupling", "program": "The DFT code and BoltzTraP2 26.3.1", "known_error": "In our only tests with gaps over 1 eV in r²SCAN, on three oxides and TiCoSb, whose gaps reach 2.2 eV, it fell short of all 14 measured coefficients, typically by a third. Our checks add no k-points between the lines that a note describes, so a value can occasionally be off by several times what they show, above all where many bands cross near an edge, as in a supercell."}, "notes": ["Each mass is that of one parabolic band with as many holes and the same conductivity or Seebeck coefficient.", "The values without an axis are for grains of all orientations side by side. In so low a symmetry the axes are the conductivity's principal ones, which are found anew at each doping and temperature.", "While one sign of carrier conducts, the coefficient depends on how the relaxation time changes with energy, and not on its length. The second set of values has scattering in proportion to the density of states, which in doped crystals missed measurements by more, nearly always falling short, and sometimes had the wrong sign.", "Doping only moves the Fermi level in the static crystal's bands, which is crude at 10²¹ per cm³. Phonon drag and polarons are left out, and whether the crystal can be so doped or so heated isn't calculated.", "The remaining notes are on the crystal's structure and ground state.", "The gap in r²SCAN is typically 20 to 30% too narrow, by our tests."], "caution": "Some of these results are doubtful; see the notes after them.", "values": {"net_doping_per_cm3": [1e+18, 1e+19, 1e+20, 1e+21], "seebeck_coefficient_microvolt_per_K": {"300 K": [705, 507, 313, 143], "600 K": [803, 605, 407, 213], "900 K": [852, 653, 455, 259]}, "seebeck_coefficient_with_scattering_by_density_of_states_microvolt_per_K": {"300 K": [614, 416, 220, 42], "600 K": [727, 528, 331, 138], "900 K": [787, 589, 391, 197]}, "seebeck_coefficient_by_axis_microvolt_per_K": {"best conducting": {"300 K": [698, 500, 305, 134], "600 K": [797, 598, 401, 208], "900 K": [843, 645, 447, 251]}, "second": {"300 K": [693, 496, 302, 132], "600 K": [792, 594, 396, 203], "900 K": [852, 654, 456, 261]}, "third": {"300 K": [754, 556, 361, 181], "600 K": [833, 634, 436, 240], "900 K": [865, 667, 468, 270]}}, "conductivity_over_relaxation_time_1e18_per_ohm_m_s": {"300 K": [0.0032, 0.032, 0.3, 2.1], "600 K": [0.0014, 0.014, 0.14, 1.2], "900 K": [0.00097, 0.0097, 0.096, 0.9]}, "conductivity_over_relaxation_time_by_axis_1e18_per_ohm_m_s": {"best conducting": {"300 K": [0.0045, 0.045, 0.42, 2.9], "600 K": [0.0019, 0.019, 0.18, 1.6], "900 K": [0.0012, 0.012, 0.12, 1.1]}, "second": {"300 K": [0.0037, 0.036, 0.34, 2.3], "600 K": [0.0015, 0.015, 0.14, 1.3], "900 K": [0.00097, 0.0097, 0.096, 0.89]}, "third": {"300 K": [0.0015, 0.015, 0.15, 1.2], "600 K": [0.00093, 0.0093, 0.092, 0.86], "900 K": [0.0007, 0.007, 0.07, 0.67]}}, "fermi_level_below_the_valence_band_top_eV": {"300 K": [-0.15, -0.09, -0.03, 0.03], "600 K": [-0.39, -0.27, -0.15, -0.02], "900 K": [-0.63, -0.45, -0.28, -0.09]}, "conductivity_mass_in_electron_masses": {"300 K": [8.7, 8.8, 9.2, 13], "600 K": [20, 20, 20, 23], "900 K": [29, 29, 29, 31]}, "seebeck_mass_in_electron_masses": {"300 K": [5.1, 5.2, 5.2, 5.7], "600 K": [5.5, 5.5, 5.5, 5.4], "900 K": [5.3, 5.3, 5.3, 5.3]}, "highest_power_factor_over_relaxation_time_1e10_W_per_m_K2_s": {"300 K": 4.6, "600 K": 5.7, "900 K": 6.0}, "doping_at_that_power_factor_per_cm3": {"300 K": 6e+20, "600 K": 1e+21, "900 K": 1e+21}, "seebeck_coefficient_at_that_power_factor_microvolt_per_K": {"300 K": 176, "600 K": 213, "900 K": 259}, "gap_of_these_bands_eV": 4.82}, "structure": {"cell": {"a": 17.579, "b": 5.732, "c": 7.698, "beta": 90.75}, "sites": [["Sr", "2a", 0, 0, 0], ["Sr", "2b", 0, 0.9354, 0.5], ["Sr", "4c", 0.1591, 0.5645, 0.9672], ["Sr", "4c", 0.1733, 0.5452, 0.5043], ["Y", "4c", 0.157, 0.0405, 0.2463], ["Al", "4c", 0.013, 0.5006, 0.2267], ["Al", "4c", 0.1907, 0.0522, 0.7561], ["O", "2a", 0, 0.5041, 0], ["O", "4c", 0.0432, 0.216, 0.272], ["O", "4c", 0.0706, 0.6139, 0.6918], ["O", "4c", 0.0883, 0.7041, 0.2589], ["O", "4c", 0.1371, 0.0327, 0.9482], ["O", "4c", 0.1591, 0.0401, 0.5372], ["O", "4c", 0.2399, 0.3199, 0.7668], ["O", "4c", 0.2394, 0.3292, 0.227]], "relaxed_in": "r²SCAN", "starting_structure": "a calculated one from the Materials Project"}, "ground_state": {"method": "r²SCAN", "program": "dft", "energy_above_hull_meV_per_atom": 0, "magnetic_order": "none"}, "notes_on_the_results": {"notes": ["The holes are so heavy that they may hop rather than move in bands, which the calculation assumes.", "The bands have a gap of 4.82 eV, against a gap of 4.82 eV without spin–orbit coupling.", "Within 0.3 eV of their top, the valence bands have maxima at the zone-boundary point k = (0, 0, 0.5) (one valley), at the zone-boundary point k = (0, 0, 0.5) (one valley, in one spin–orbit branch, 0.09 eV lower), at a point near k = (1, 0.33, −0.5) (2 valleys, 0.10 eV lower), at Γ (one valley, 0.17 eV lower) and further off at other points. Here k is in the reciprocal axes of the conventional cell. Valleys with a barrier of under 15 meV between them count as one. Where the coupling parts the spins, a valley that is named for a point may lie beside it. Where two bands cross, the interpolation can make the crossing look like a valley.", "The sums count the calculated bands' states within 1.2 eV of the band edges, with BoltzTraP2's limit on the Fermi function's argument (fd._FD_XMAX) set to 60. For the second set, our script finds the mean squared velocity at each energy in bins of 0.005 meV, on up to eight randomly shifted k-meshes.", "BoltzTraP2 interpolated the bands from 380 k-points that symmetry leaves distinct, and misses further points near the edges by about 2 meV. The crystal's lattice planes lie up to 8.8 Å apart, so each k-point near a band edge was put on a line of 16 across the zone, at right angles to those planes. As a check, the sums were repeated with lines of half as many, and with a Fourier series that is smoother from one line to the next, each time with other random shifts. That changes the given tables of Seebeck coefficients and conductivities by 5% or less, with a coefficient's size taken as at least 86 μV/K and at most 500.", "The highest power factor is sought among the dopings of 10¹⁷ to 10²¹ per cm³ that give the coefficient the carriers' own sign, and leave the Fermi level within 0.5 eV of the gap. At 600 and 900 K it is still rising at one of those limits."]}, "run_times": {"this_property": ["r²SCAN+SOC single point with band energies, 3 runs (27 atoms, 24 k-points): from 68 s (bands at 35 k-points) to 2.0 min (bands at 75 k-points) on 16 vCPUs (AMD EPYC), summing to 4.5 min.", "r²SCAN+SOC single point with band energies, 2 runs (27 atoms, 24 k-points, bands at 140 k-points): 4.6 to 16 min each on 16 vCPUs (Intel Xeon).", "BoltzTraP2, band interpolation and Boltzmann transport, 3 runs (27 atoms, 46 bands): from 25 s (380 irreducible k-points) to 62 s (250 irreducible k-points) on 4 vCPUs (AMD EPYC), summing to 2.1 min.", "BoltzTraP2, band interpolation and search for valleys (27 atoms, 46 bands, 106 irreducible k-points): 3 s on 4 vCPUs (Intel Xeon).", "Together these used 6.8 vCPU-hours."]}}